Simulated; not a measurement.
{"formula": "HfNi11P", "space_group": "C2/m", "property": "Bader charges", "method": {"name": "r²SCAN, with Bader's analysis of the density", "program": "our DFT code", "known_error": "In our tests on over 100 crystals, our DFT code's and VASP's mean charges of an element differed by 0.01 e in the median, and by about 0.3 e at most, in perchlorates, where our DFT code's match a calculation with all the electrons."}, "notes": ["Sites are numbered by element in the order of the structure's list, and are given only where an element's atoms differ by 0.05 e or more.", "A Bader charge is not an oxidation state: in a salt it's usually smaller, and in an alloy it also counts how the atoms share the space.", "Our own script averages the atoms' charges, and gives any maximum of the density on a bond between two like atoms of a non-metal or metalloid to those atoms.", "Electrons between the atoms, as in an electride, count as an atom's unless the density has a maximum there.", "The values leave out spin–orbit coupling.", "The remaining notes are on the crystal's structure and ground state.", "r²SCAN can give a metal moments that are too large, or that the real one lacks, and can choose the wrong order."], "structure": {"cell": {"a": 4.565, "b": 11.379, "c": 5.971, "beta": 109.1}, "sites": [["Hf", "2a", 0, 0, 0], ["Ni", "2c", 0, 0, 0.5], ["Ni", "4e", 0.25, 0.25, 0], ["Ni", "8j", 0.0899, 0.3929, 0.2216], ["Ni", "8j", 0.1528, 0.1773, 0.3495], ["P", "2d", 0, 0.5, 0.5]], "relaxed_in": "r²SCAN", "starting_structure": "a calculated one from the Alexandria database"}, "values": {"mean_charges_e": {"Hf": 1.87, "Ni": -0.13, "P": -0.44}, "charges_of_unlike_sites_e": {"Ni1": -0.14, "Ni2": -0.17, "Ni3": -0.2, "Ni4": -0.04}, "mean_basin_volumes_Å3": {"Hf": 12.9, "Ni": 11.0, "P": 12.5}}, "ground_state": {"method": "r²SCAN", "program": "our DFT code", "energy_above_hull_meV_per_atom": 67, "magnetic_order": "ferromagnetic"}, "run_times": {"this_property": ["Our DFT code, r²SCAN single point with Bader charges (13 atoms, 648 k-points, spin-polarised): 1.9 min on 16 vCPUs (AMD EPYC)."]}}